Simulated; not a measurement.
{"material": "amorphous Ti₅₉Al₁₈Zr₁₈Si₅ oxide", "nominal_atomic_percent": {"Al": 6.19, "O": 65.64, "Si": 1.72, "Ti": 20.27, "Zr": 6.19}, "how_its_cells_were_made": "The learned potential PET-MAD-S 1.6 cooled 6 melts of about 99 atoms (starting temperature 2700 to 3500 K) at 60 to 77 K/ps, with its pressure corrected to DFT's, to 45% of their starting temperature, and then to 300 K in a few ps. VASP, in r²SCAN+rVV10 without spin, then relaxed each glass's atoms and volume at 0 K. Springs kept the hot anions from pairing. So fast a quench leaves more disorder than a real glass has, and the composition may really crystallise or unmix.", "cells": 6, "density": {"method": "The volume that VASP's r²SCAN+rVV10 gave after the learned potential's quench.", "known_error": "It was 4% from the measured density (root mean square) in 45 oxide glasses and dense films.", "g_per_cm3": 3.98}, "thermal_conductivity": {"method": "Calculated by the harmonic theory of Allen and Feldman, in r²SCAN+rVV10 without spin, by our plane-wave PAW DFT code. That relaxed each cell's atoms again at its volume, to 0.003 eV/Å, and found its force constants by perturbation theory, at 500 eV and Γ. They were interpolated to 4×4×4 wavevectors, with the long-ranged forces of the Born charges. A mode's diffusivity sums its couplings to the others by the heat flux, and we gave that sum's delta function a Gaussian's standard deviation of 1.3 meV, which is four spacings of the lower half of the modes. The modes have Bose–Einstein statistics, and the structure is frozen at every temperature. Anharmonicity, the long free paths of sound waves, any electrons' heat and a film's interfaces are left out.", "known_error": "It usually reads low, and it failed its check on films. For about 55 bulk oxide glasses at room temperature, it gave a median 0.8 of the measured value, and 0.65 to 1.1 for eight in ten. About a quarter of those were measured as diffusivities, which we multiplied by our own heat capacities. For 19 oxide and nitride films the median was 0.8 too, but that range was 0.5 to 1.6, and it predicted the changes between one laboratory's films no better than assuming none. In–Zn and In–Ga–Zn oxides read 0.45 to 0.75, and no oxide of Hf or Zr could be checked. Other temperatures are nearly unchecked, and the cold values can be much lower still, as Si₃N₄'s was at 100 K.", "numerical_tests": "In tests on three to fourteen oxide cells each, other k-points, a higher cutoff or HSE06 moved the value at 300 K by under 2%. Twice the atoms moved Al₂O₃'s by 2%, and SiO₂'s by −1 ± 8%. VASP's force constants, with our own sum, agreed within 3% in two cells.", "cautions": ["Some of these results are doubtful; see the notes after them."], "at_300_k_w_per_m_k": 1.13, "its_standard_error_over_the_cells": 0.02, "by_cell_at_300_k_w_per_m_k": {"1": 1.14, "2": 1.11, "3": 1.21, "4": 1.07, "5": 1.13, "6": 1.11}, "thermal_diffusivity_at_300_k_mm2_per_s": 0.449, "by_temperature_w_per_m_k": {"100 K": 0.494, "150 K": 0.731, "200 K": 0.908, "250 K": 1.04, "300 K": 1.13, "400 K": 1.25, "500 K": 1.31, "600 K": 1.36}, "notes_on_the_results": {"cautions": ["In cells 3 and 4, some interpolated modes away from Γ are imaginary, and are left out.", "In cell 3, halving or doubling the Gaussian changes the value at 100 K by 11%."]}}, "minimum_thermal_conductivity": {"method": "Cahill and Pohl's formula, for comparison, with the speeds of sound from Voigt's averages of VASP's r²SCAN+rVV10 elastic constants. For those a learned potential proposed how the ions follow a strain.", "known_error": "For about 75 oxides and nitrides, the value at 300 K was a median 1.0 times the measured one, and 0.7 to 1.6 for eight in ten. Such cells' Young's moduli average about a fifth under the measured ones, so the speeds are probably a tenth low.", "longitudinal_and_transverse_speeds_km_per_s": [6.43, 3.37], "at_300_k_w_per_m_k": 1.2, "at_high_temperature_w_per_m_k": 1.4}, "thermodynamics": {"method": "Our harmonic sums over the same r²SCAN+rVV10 modes of our DFT code, at constant volume.", "known_error": "They weren't checked against measurements. They leave out anharmonicity, expansion, the glass transition and the configurational entropy.", "heat_capacity_j_per_g_k": {"100 K": 0.219, "150 K": 0.36, "200 K": 0.475, "250 K": 0.564, "300 K": 0.631, "400 K": 0.72, "500 K": 0.772, "600 K": 0.804}, "vibrational_entropy_at_300_k_j_per_k_and_mole_of_atoms": 16.5, "zero_point_energy_mev_per_atom": 78.0}, "vibrations": {"method": "Our sums over the same harmonic r²SCAN+rVV10 modes and Allen–Feldman diffusivities of our DFT code, with the cells pooled. A participation ratio is 1 where all atoms share a mode's energy equally.", "known_error": "They weren't checked against measurements. In four cells of various glasses, VASP's wavenumbers agreed within about 5 cm⁻¹ (root mean square). So small a cell describes the lowest band poorly, and overstates a localised mode's participation ratio.", "columns": ["per cent of the modes", "their mean diffusivity in mm²/s", "per cent of the conductivity at 300 K", "their mean participation ratio at Γ", "per cent of the infrared intensity at Γ, by the Born charges of every cell"], "by_wavenumber_per_cm": {"0 to 100": [4.7, 0.896, 13.1, 0.31, 0.6], "100 to 200": [14.6, 0.548, 24.0, 0.41, 4.1], "200 to 300": [16.9, 0.465, 22.0, 0.47, 11.6], "300 to 400": [15.5, 0.416, 16.1, 0.47, 18.0], "400 to 500": [14.3, 0.345, 10.7, 0.42, 21.1], "500 to 600": [12.0, 0.305, 6.7, 0.38, 18.0], "600 to 700": [8.1, 0.293, 3.5, 0.32, 12.0], "700 to 800": [6.2, 0.319, 2.4, 0.28, 6.3], "800 to 900": [4.8, 0.291, 1.3, 0.19, 5.1], "900 to 1000": [2.2, 0.159, 0.3, 0.09, 2.1], "1000 to 1100": [0.7, 0.087, 0.0, 0.03, 1.1]}}, "dielectric_response": {"method": "Perturbation theory in r²SCAN+rVV10 by our DFT code, on a shifted 2×2×2 mesh, with the ions' part from the harmonic modes at Γ. One soft mode can dominate that part in a cell, so these are medians over every cell.", "known_error": "These weren't themselves checked against measurements. In 356 oxide cells both constants were a median 2% above those of a method in VASP, whose static constant erred by about 25% against measured oxides. That one was 1.6 to 1.8 times too high for five of nine films with much La or Zr, and only 0.4 to 0.6 of the four highest measured constants, those of Nb₂O₅, SrTa₂O₆, LaLuO₃ and a bismuth borate.", "electronic_dielectric_constant": 4.62, "static_dielectric_constant": 20.8, "mean_born_charges_e": {"Al": 3.18, "O": -2.41, "Si": 3.7, "Ti": 4.9, "Zr": 5.33}}, "run_times": ["r²SCAN+rVV10 relaxation, perturbation theory with a field and Allen–Feldman sums in our DFT code, 6 runs (99 atoms): 365 to 702 s each on 16 vCPUs (AMD EPYC)."]}